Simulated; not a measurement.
{"formula": "Y6InAl5", "space_group": "Immm", "property": "Bader charges", "method": {"name": "r²SCAN, with Bader's analysis of the density", "program": "our DFT code", "known_error": "In our tests on over 100 crystals, our DFT code's and VASP's mean charges of an element differed by 0.01 e in the median, and by about 0.3 e at most, in perchlorates, where our DFT code's match a calculation with all the electrons."}, "notes": ["Sites are numbered by element in the order of the structure's list, and are given only where an element's atoms differ by 0.05 e or more.", "A Bader charge is not an oxidation state: in a salt it's usually smaller, and in an alloy it also counts how the atoms share the space.", "Our own script averages the atoms' charges, and gives any maximum of the density on a bond between two like atoms of a non-metal or metalloid to those atoms.", "Electrons between the atoms, as in an electride, count as an atom's unless the density has a maximum there."], "values": {"mean_charges_e": {"Y": 1.35, "In": -1.35, "Al": -1.35}, "charges_of_unlike_sites_e": {"Al1": -1.33, "Al2": -1.33, "Al3": -1.39}, "mean_basin_volumes_Å3": {"Y": 17.9, "In": 31.8, "Al": 29.6}}, "structure": {"cell": {"a": 5.144, "b": 7.237, "c": 15.428}, "sites": [["Y", "4g", 0, 0.2552, 0], ["Y", "8l", 0, 0.2475, 0.3311], ["In", "2b", 0, 0.5, 0.5], ["Al", "2c", 0.5, 0.5, 0], ["Al", "4i", 0, 0, 0.1648], ["Al", "4j", 0.5, 0, 0.3335]], "relaxed_in": "r²SCAN", "starting_structure": "a calculated one from the Alexandria database"}, "ground_state": {"method": "r²SCAN", "program": "our DFT code", "energy_above_hull_meV_per_atom": 58, "magnetic_order": "none"}, "run_times": {"this_property": ["Our DFT code, r²SCAN single point with Bader charges (12 atoms, 320 k-points): 10 s on 16 vCPUs (AMD EPYC)."]}}